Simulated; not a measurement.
{"formula": "KTaWO6", "space_group": "Ima2", "property": "Bader charges", "method": {"name": "r²SCAN, with Bader's analysis of the density", "program": "our DFT code", "known_error": "In our tests on over 100 crystals, our DFT code's and VASP's mean charges of an element differed by 0.01 e in the median, and by about 0.3 e at most, in perchlorates, where our DFT code's match a calculation with all the electrons."}, "notes": ["Sites are numbered by element in the order of the structure's list, and are given only where an element's atoms differ by 0.05 e or more.", "A Bader charge is not an oxidation state: in a salt it's usually smaller, and in an alloy it also counts how the atoms share the space.", "Our own script averages the atoms' charges, and gives any maximum of the density on a bond between two like atoms of a non-metal or metalloid to those atoms.", "The values leave out spin–orbit coupling.", "The remaining notes are on the crystal's structure and ground state.", "In a wide-gap oxide of Ti, V, Nb, Ta, Mo or W, the gap in r²SCAN is typically 0 to 15% below the measured edge of absorption, by our tests."], "caution": "The crystal's structure or ground state is in some doubt; see the notes after the results.", "structure": {"cell": {"a": 7.33, "b": 10.116, "c": 7.62}, "sites": [["K", "4b", 0.25, 0.165, 0], ["Ta", "4a", 0, 0, 0.375], ["W", "4b", 0.25, 0.7587, 0.6553], ["O", "4b", 0.25, 0.0695, 0.361], ["O", "4b", 0.25, 0.6773, 0.3698], ["O", "8c", 0.069, 0.6298, 1.0509], ["O", "8c", 0.0692, 0.6293, 0.6851]], "relaxed_in": "r²SCAN", "starting_structure": "a calculated one from the Materials Project"}, "values": {"mean_charges_e": {"K": 0.91, "Ta": 3.07, "W": 3.15, "O": -1.19}, "charges_of_unlike_sites_e": {"O1": -1.27, "O2": -1.05, "O3": -1.2, "O4": -1.2}, "mean_basin_volumes_Å3": {"K": 21.9, "Ta": 8.9, "W": 9.0, "O": 15.3}}, "ground_state": {"method": "r²SCAN", "program": "our DFT code", "energy_above_hull_meV_per_atom": 0, "magnetic_order": "none"}, "notes_on_the_results": {"notes": ["The basins leave out 7% of the cell, where the density is under 0.001 electrons per bohr³.", "The remaining notes are on the crystal's structure and ground state.", "The crystal's relaxation moved far from the starting structure."]}, "run_times": {"this_property": ["Our DFT code, r²SCAN single point with Bader charges (18 atoms, 5×5×5 k-mesh): 55 s on 4 vCPUs (Intel Xeon)."]}}